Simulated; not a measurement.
{"formula": "La3PSe2", "space_group": "P-3m1", "property": "band gap", "method": {"name": "HSE06, without phonons or spin–orbit coupling", "program": "dft", "known_error": "In our tests HSE06 closed several narrow gaps, of up to 0.3 eV, and an optical one of 0.75 eV. A zero can also be false where the real crystal has a lower symmetry."}, "notes": ["The calculation keeps the crystal's symmetry, so it could miss a gap that needs orbitals or charges to order, or atoms to pair."], "structure": {"cell": {"a": 4.279, "c": 10.574}, "sites": [["La", "1a", 0, 0, 0], ["La", "2d", "1/3", "2/3", 0.3444], ["P", "1b", 0, 0, 0.5], ["Se", "2d", "1/3", "2/3", 0.8327]], "relaxed_in": "r²SCAN+rVV10", "starting_structure": "a calculated one from the Open Quantum Materials Database"}, "values": {"band_gap_eV": 0.0}, "ground_state": {"method": "r²SCAN+rVV10", "program": "dft", "energy_above_hull_meV_per_atom": 15, "band_gap_eV": 0.0, "magnetic_order": "none"}, "notes_on_the_results": {"notes": ["The remaining notes are on the crystal's structure and ground state.", "The crystal lies 15 meV per atom above another structure of this formula, one built by analogy with a form of La₃PTe₂, in space group C2/m."]}, "run_times": {"this_property": ["HSE06 single point with band energies (6 atoms, 144 k-points, bands at 10 k-points): 47 s on 16 vCPUs (Intel Xeon)."]}}